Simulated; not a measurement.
{"formula": "Sr5(BO3)3F", "space_group": "Pnma", "property": "pair of antisites", "of": {"defect": "B and Sr on each other's sites", "ends_as": "another defect, in which an exchanged atom lies far from the site that it was given", "charge": 0}, "method": {"name": "r²SCAN supercell, relaxed in a fixed cell", "program": "dft", "known_error": "It wasn't checked against measurement; in our tests larger cells changed it by up to 0.52 eV, and may change it by more where the two atoms aren't neighbours or leave their sites."}, "notes": ["Two nearby atoms of unlike elements, from among B and Sr, were exchanged in a supercell of 144 atoms that repeats every 12.2 Å, and all atoms were relaxed in the fixed cell.", "Only the neutral defect was calculated, though in a crystal with a gap a charged one may cost less.", "An element's sites are numbered in the order in which the structure lists them.", "The remaining notes are on the crystal's structure and ground state.", "The gap in r²SCAN is typically 20 to 30% too narrow, by our tests."], "caution": "Some of these results are doubtful; see the notes after them.", "values": {"energy_to_exchange_two_nearby_atoms_eV": 5.09}, "structure": {"cell": {"a": 7.23, "b": 14.07, "c": 9.818}, "sites": [["Sr", "4c", 0.2111, 0.25, 0.0195], ["Sr", "8d", 0.0288, 0.6126, 0.2532], ["Sr", "8d", 0.2483, 0.6199, 0.8741], ["B", "4c", 0.2179, 0.25, 0.6107], ["B", "8d", 0.1994, 0.0387, 0.0615], ["O", "4c", 0.0563, 0.25, 0.5373], ["O", "4c", 0.2153, 0.25, 0.7518], ["O", "4c", 0.3853, 0.25, 0.5447], ["O", "8d", 0.092, 0.0899, 0.1518], ["O", "8d", 0.219, 0.0449, 0.6041], ["O", "8d", 0.2231, 0.0694, 0.9286], ["F", "4c", 0.3656, 0.25, 0.2358]], "relaxed_in": "r²SCAN", "starting_structure": "a measured one from the Crystallography Open Database"}, "ground_state": {"method": "r²SCAN", "program": "dft", "energy_above_hull_meV_per_atom": 3, "magnetic_order": "none"}, "notes_on_the_results": {"notes": ["The cheapest pair that stays exchanged is B2–Sr3 (3.30 Å), whose exchange takes 5.09 eV.", "The exchanged Sr ends 1.5 Å and the exchanged B ends 1.3 Å from the site that it was given, so the energy is that of what the swap turns into, and not of a plain pair of antisites. The distances that shorten by 0.4 Å or more, to under 3.6 Å, are 1 B–O from 2.50 to 1.32 Å, 1 Sr–Sr from 4.20 to 3.48 Å, 1 B–O from 2.50 to 1.43 Å, 1 B–O from 2.81 to 1.43 Å, 1 F–Sr from 3.63 to 2.42 Å, 1 O–Sr from 3.05 to 2.58 Å and 24 more, which may include new bonds. In all, 1 B, 1 Sr and 3 O move by 0.8 to 1.8 Å.", "The crystal's gap in r²SCAN is 4.88 eV, and the swap leaves 4.0 electrons in it, about 0.4 eV above the valence band. Further filled levels lie up to about 0.3 eV above the valence band.", "A learned potential (PET-OMat) gave DFT its first guesses, and found no other low minimum by pushing the atoms around this pair, leaving aside any in which it goes back. Also relaxed: B2–Sr2 (3.10 Å), 0.95 eV higher; B2–Sr3 (3.49 Å), 1.01 eV higher; B2–Sr2 (3.65 Å) from its first guess, 1.25 eV higher; B2–Sr2 (3.65 Å) from a pushed guess, 1.31 eV higher; B2–Sr2 (3.76 Å) from its first guess, 1.89 eV higher; B2–Sr2 (3.68 Å), 2.00 eV higher; B2–Sr2 (3.76 Å) from a pushed guess, 2.11 eV higher; B2–Sr3 (2.91 Å), 3.29 eV higher; B1–Sr1 (3.79 Å), 4.55 eV higher. B1–Sr2 (2.95 Å) and B1–Sr2 (3.01 Å) don't count, since on relaxing one of the two atoms goes back to its own site. Further pairs were relaxed only with that potential, which puts B1–Sr3 (2.97 Å), B1–Sr1 (3.88 Å), B2–Sr1 (3.00 Å) and 4 more higher, though it can misrank them, but can't rule out B1–Sr2 (6.62 Å)."]}, "run_times": {"this_property": ["Choice of a supercell, 2 runs: 1 s each on 16 vCPUs.", "The learned potential PET-OMat, relaxations of a supercell with an antisite pair, 2 runs (144 atoms): 5.6 min (8 defect positions) and 7.2 min (10 defect positions) on 16 vCPUs.", "r²SCAN relaxation in a fixed cell, 14 runs (144 atoms, 4 k-points): from 69 s (7 steps) to 12 min (29 steps) on 16 vCPUs, summing to 52 min.", "r²SCAN single point, 28 runs: from 18 s (72 atoms, 16 k-points) to 3.8 min (144 atoms, 4 k-points, spin-polarised) on 16 vCPUs, summing to 43 min.", "r²SCAN single point (72 atoms, 8 k-points): 26 s on 4 vCPUs (Intel Xeon).", "Together these used 29 vCPU-hours.", "Its runs, timed or not, include those on the perfect crystal."]}}